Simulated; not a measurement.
{"material": "amorphous Hf₀.₆Sc₀.₄O₁.₈ on monolayer WSe₂", "family": "amorphous insulators on monolayer channels", "design": {"channel": "WSe2", "host": "Hf", "guest": "Sc", "share": 0.4, "nitrogen": 0}, "what": "one periodic stack of amorphous Hf₀.₆Sc₀.₄O₁.₈ and monolayer WSe₂, with two interfaces", "formula": "Hf27Sc18W12H8O85Se24", "method": "A stack is periodic, with one perfect trigonal prismatic sheet of 12 formula units between the two faces of a film of the insulator. The film was melted and quenched alone by the learned potential PET-MAD, with every mass set to 25 u, and four hydrogens on each face, which extra anions balance (two H₂O in an oxide). Restraints kept it within 21 Å, the anions apart, and each hydrogen on an anion near its face. That potential, with D3's dispersion, laid the sheet on the film and set the stack's height. Then r²SCAN+rVV10 relaxed its atoms for up to about eight steps at Γ, and r²SCAN at one other k-point lined up the sheet and the film's middle by the potentials at their atoms. The insulator's edges are medians over 6 cells of the glass alone, which PET-MAD quenched and r²SCAN relaxed. They are from PBE0 with 1/ε∞ of exact exchange, in one snapshot of PET-MAD's zero-point and 300 K vibrations. The sheet is cut from the 2H crystal, as r²SCAN+rVV10 relaxes that. Its edges are the free sheet's in HSE06, each moved as spin–orbit coupling moves r²SCAN's. The code is our DFT code, but for the crystal, the spin–orbit shifts and the glass's ε∞, which are VASP's.", "check_against_measurements": {"summary": "This method failed its check, against 20 barriers for holes by photoemission on MoS₂ and WS₂ of one or more layers. A change of insulator was 1.31 eV off (root mean square), where 0.5 was allowed and predicting no change gives 1.28. The values were 1.0 eV off, and the worst, one each of TiO₂ and ZnO, 2.5 eV. Three changes of channel on silica were 0.95 eV off, against 0.57. Six conduction edges by internal photoemission were from 0.4 eV too low to 1.4 eV too high. These figures are from before hydrogen was tethered to the anions in the melt. The channel's gap, which the barrier for electrons subtracts, is unchecked, as are the density, the permittivity and the bonds.", "properties": {}}, "caveats": ["The barriers rest on the dipoles of the film's faces, which the potential and the assumed amount of hydrogen set, and the standard errors leave that out. The potential feels no long-range field, and nothing keeps a film unpolarised. So a stack's barriers are for the film's middle, between faces whose own can differ by 2 eV. An insulator that is grown on a sheet may meet it quite differently, and its screening of the sheet's gap isn't included.", "A stack has a gap if r²SCAN gives it over 0.3 eV at its one k-point. The others are averaged in, and the mean is unsound if they are the majority.", "By our own rule, a cell is partly crystallised if its cations' strongest Bragg peak is over half a perfect crystal's. Glassy ones have 0.15 to 0.4 of it, and some lie between.", "The hybrid's gaps of these glasses can miss those of real films by about 2 eV either way. Silica's is 9.9 eV against a measured 8.9 (Afanas'ev and Stesmans, 2000).", "The quick quench leaves defects in some films, such as molecules of water, or silicon with under four anions."], "this_stack": {"electron_barrier_ev": 2.161, "hole_barrier_ev": 2.15, "r2scan_gap_at_one_k_point_ev": 2.292}, "mean_of_all_stacks": {"electron_barrier_ev": 1.854, "hole_barrier_ev": 2.458, "percent_with_a_gap": 100.0}, "partly_crystallised": false, "strongest_bragg_peak_of_the_cations": 0.326, "closest_pair_across_without_hydrogen": {"atoms": "Se–O", "angstrom": 3.08}, "hydrogens_on_no_anion": 0, "quench_ps": 13.8, "structure_from_learned_potential": {"lattice_angstrom": [[11.424, 0.0, 0.0], [-5.712, 9.894, 0.0], [0.0, 0.0, 25.584]], "sites_fractional": [["W", 0.1726, 0.6781, 0.0533], ["Se", 0.8408, 0.3445, 0.9891], ["Se", 0.8392, 0.3444, 0.1183], ["W", 0.3389, 0.0102, 0.0527], ["Se", 0.0057, 0.6769, 0.988], ["Se", 0.0058, 0.6785, 0.1181], ["W", 0.1718, 0.1782, 0.0526], ["Se", 0.8377, 0.8442, 0.9877], ["Se", 0.8391, 0.8443, 0.118], ["W", 0.3398, 0.5111, 0.0534], ["Se", 0.0051, 0.1775, 0.9878], ["Se", 0.0057, 0.1767, 0.1184], ["W", 0.5052, 0.8437, 0.053], ["Se", 0.1733, 0.5109, 0.9891], ["Se", 0.1728, 0.5113, 0.1184], ["W", 0.5049, 0.3441, 0.0533], ["Se", 0.1722, 0.0109, 0.9876], ["Se", 0.1718, 0.0108, 0.1163], ["W", 0.6719, 0.6783, 0.0532], ["Se", 0.3395, 0.345, 0.9881], ["Se", 0.3382, 0.3434, 0.1182], ["W", 0.8392, 0.0109, 0.0531], ["Se", 0.5055, 0.6775, 0.9878], ["Se", 0.5056, 0.678, 0.1184], ["W", 0.6723, 0.1775, 0.0535], ["Se", 0.339, 0.8434, 0.9879], ["Se", 0.3391, 0.8447, 0.1181], ["W", 0.8397, 0.5117, 0.0535], ["Se", 0.506, 0.1777, 0.9884], ["Se", 0.5046, 0.1769, 0.118], ["W", 0.0044, 0.8436, 0.0524], ["Se", 0.6725, 0.5115, 0.9888], ["Se", 0.6721, 0.5109, 0.1181], ["W", 0.0066, 0.3436, 0.0537], ["Se", 0.6722, 0.0115, 0.9886], ["Se", 0.672, 0.0105, 0.1181], ["O", 0.3415, 0.9789, 0.7067], ["Hf", 0.2598, 0.9867, 0.301], ["O", 0.5803, 0.4923, 0.8082], ["O", 0.9832, 0.9943, 0.468], ["Sc", 0.7543, 0.5668, 0.7711], ["O", 0.9336, 0.3204, 0.4787], ["Hf", 0.2027, 0.5728, 0.798], ["Hf", 0.2004, 0.1417, 0.8257], ["O", 0.8419, 0.7227, 0.5559], ["O", 0.8059, 0.2045, 0.7301], ["Hf", 0.3355, 0.6747, 0.488], ["Hf", 0.1787, 0.7706, 0.5664], ["Sc", 0.6424, 0.9126, 0.4556], ["Sc", 0.0835, 0.4133, 0.4215], ["O", 0.2231, 0.3718, 0.6164], ["O", 0.6247, 0.1084, 0.5898], ["O", 0.2254, 0.47, 0.4803], ["Hf", 0.258, 0.1118, 0.7011], ["Sc", 0.9808, 0.8944, 0.6003], ["O", 0.9203, 0.021, 0.569], ["Sc", 0.5057, 0.945, 0.323], ["Sc", 0.1553, 0.7386, 0.6941], ["O", 0.8237, 0.0907, 0.4269], ["O", 0.6249, 0.3107, 0.4087], ["O", 0.8371, 0.0065, 0.7602], ["Hf", 0.175, 0.7913, 0.4131], ["O", 0.3634, 0.624, 0.843], ["O", 0.22, 0.5982, 0.7187], ["O", 0.0656, 0.0812, 0.3436], ["O", 0.9548, 0.5854, 0.6973], ["O", 0.6499, 0.5181, 0.6046], ["O", 0.0628, 0.2033, 0.8422], ["Sc", 0.4135, 0.1163, 0.407], ["Hf", 0.9566, 0.1563, 0.5005], ["Hf", 0.7517, 0.2281, 0.4283], ["O", 0.4824, 0.7153, 0.4305], ["O", 0.6761, 0.1336, 0.3477], ["Sc", 0.4098, 0.4834, 0.829], ["O", 0.6916, 0.2822, 0.5034], ["O", 0.2652, 0.4302, 0.775], ["O", 0.9796, 0.5822, 0.5648], ["Sc", 0.9319, 0.9156, 0.7183], ["O", 0.3728, 0.3306, 0.6973], ["O", 0.205, 0.9766, 0.4298], ["O", 0.4183, 0.9947, 0.2701], ["Hf", 0.8748, 0.4008, 0.8374], ["O", 0.943, 0.2561, 0.5743], ["Sc", 0.2114, 0.0843, 0.4927], ["O", 0.0089, 0.4107, 0.7817], ["O", 0.1059, 0.8017, 0.3352], ["O", 0.0907, 0.0538, 0.6539], ["O", 0.0723, 0.7848, 0.628], ["O", 0.7008, 0.5574, 0.4633], ["O", 0.2139, 0.4154, 0.3573], ["O", 0.5972, 0.8834, 0.8773], ["O", 0.2172, 0.7738, 0.7919], ["Hf", 0.039, 0.7951, 0.8034], ["Hf", 0.2239, 0.2471, 0.3746], ["Hf", 0.381, 0.9703, 0.783], ["Hf", 0.5307, 0.0595, 0.5197], ["O", 0.8972, 0.4018, 0.3912], ["Sc", 0.7865, 0.3578, 0.7032], ["O", 0.691, 0.4853, 0.7004], ["O", 0.5642, 0.0464, 0.4402], ["O", 0.5873, 0.2189, 0.682], ["O", 0.4754, 0.4165, 0.5306], ["O", 0.3512, 0.1402, 0.7781], ["O", 0.2217, 0.6328, 0.4078], ["Hf", 0.6641, 0.685, 0.4033], ["O", 0.4197, 0.1398, 0.4911], ["Hf", 0.3697, 0.6118, 0.3643], ["Hf", 0.2695, 0.4488, 0.6931], ["Hf", 0.4531, 0.0261, 0.638], ["O", 0.6978, 0.3589, 0.8818], ["O", 0.2565, 0.6458, 0.5634], ["O", 0.7385, 0.5828, 0.3506], ["Hf", 0.8636, 0.6035, 0.6295], ["Hf", 0.4372, 0.729, 0.6085], ["Sc", 0.5494, 0.3459, 0.4773], ["O", 0.4436, 0.6144, 0.5421], ["O", 0.2402, 0.7853, 0.4866], ["O", 0.0919, 0.894, 0.5314], ["O", 0.8644, 0.7741, 0.7768], ["O", 0.5637, 0.9173, 0.6509], ["Sc", 0.6502, 0.0408, 0.8366], ["Hf", 0.917, 0.7909, 0.4822], ["O", 0.5434, 0.9566, 0.7681], ["O", 0.1323, 0.9556, 0.8496], ["Sc", 0.8674, 0.3771, 0.554], ["O", 0.0779, 0.2263, 0.4272], ["O", 0.3735, 0.1585, 0.6341], ["O", 0.6436, 0.7892, 0.5892], ["O", 0.1536, 0.9849, 0.2422], ["O", 0.3655, 0.2968, 0.858], ["O", 0.0661, 0.2876, 0.6951], ["O", 0.3617, 0.9689, 0.5674], ["Hf", 0.7269, 0.9902, 0.5917], ["O", 0.8428, 0.0536, 0.6566], ["O", 0.3362, 0.1614, 0.3401], ["O", 0.9837, 0.674, 0.4429], ["O", 0.1033, 0.8896, 0.7337], ["O", 0.3043, 0.7991, 0.6375], ["O", 0.503, 0.094, 0.8405], ["Sc", 0.2951, 0.4052, 0.541], ["Hf", 0.5373, 0.3555, 0.6542], ["O", 0.8348, 0.2064, 0.8401], ["O", 0.7965, 0.3969, 0.6242], ["Sc", 0.6995, 0.0126, 0.7135], ["O", 0.435, 0.7516, 0.3129], ["O", 0.7258, 0.3669, 0.7839], ["Hf", 0.9154, 0.9946, 0.3929], ["O", 0.7139, 0.7778, 0.4804], ["O", 0.8595, 0.7835, 0.6605], ["O", 0.077, 0.5133, 0.8691], ["Hf", 0.6294, 0.6254, 0.5445], ["O", 0.3401, 0.2549, 0.4349], ["O", 0.9201, 0.6, 0.8207], ["O", 0.3534, 0.9304, 0.3685], ["O", 0.4979, 0.5443, 0.3667], ["O", 0.1142, 0.1259, 0.7553], ["O", 0.8782, 0.802, 0.4017], ["O", 0.7447, 0.0525, 0.5155], ["O", 0.1495, 0.2048, 0.5336], ["O", 0.4992, 0.8626, 0.5192], ["Sc", 0.8131, 0.5155, 0.4067], ["Hf", 0.0404, 0.1958, 0.6227], ["Sc", 0.5401, 0.2927, 0.8267], ["O", 0.7055, 0.8704, 0.3783], ["Hf", 0.9714, 0.2128, 0.767], ["O", 0.4273, 0.6024, 0.6596], ["H", 0.0135, 0.7783, 0.3289], ["H", 0.1438, 0.9871, 0.205], ["H", 0.6563, 0.5134, 0.3346], ["H", 0.7089, 0.2054, 0.3225], ["H", 0.0099, 0.2051, 0.8711], ["H", 0.6861, 0.3604, 0.919], ["H", 0.5201, 0.7949, 0.8696], ["H", 0.1153, 0.5432, 0.9035]]}, "structure_after_r2scan": {"lattice_angstrom": [[11.424, 0.0, 0.0], [-5.712, 9.894, 0.0], [0.0, 0.0, 25.584]], "sites_fractional": [["W", 0.2001, 0.7361, 0.0518], ["Se", 0.8693, 0.4026, 0.9866], ["Se", 0.8665, 0.4018, 0.1169], ["W", 0.3656, 0.0664, 0.0514], ["Se", 0.0334, 0.7349, 0.9859], ["Se", 0.0329, 0.7358, 0.1167], ["W", 0.2001, 0.2353, 0.0513], ["Se", 0.8655, 0.9012, 0.9854], ["Se", 0.8666, 0.902, 0.1165], ["W", 0.3675, 0.5686, 0.0525], ["Se", 0.0335, 0.2355, 0.986], ["Se", 0.033, 0.2339, 0.1167], ["W", 0.5325, 0.9009, 0.0511], ["Se", 0.2015, 0.5692, 0.9876], ["Se", 0.1999, 0.569, 0.1174], ["W", 0.5331, 0.4021, 0.0517], ["Se", 0.1996, 0.0682, 0.9859], ["Se", 0.1993, 0.0678, 0.1161], ["W", 0.6998, 0.7352, 0.0514], ["Se", 0.3672, 0.4032, 0.9864], ["Se", 0.3664, 0.4008, 0.1172], ["W", 0.8665, 0.068, 0.051], ["Se", 0.5322, 0.7335, 0.9863], ["Se", 0.5343, 0.736, 0.1172], ["W", 0.7004, 0.2353, 0.0515], ["Se", 0.3662, 0.9007, 0.9856], ["Se", 0.3668, 0.9016, 0.1171], ["W", 0.8669, 0.5686, 0.0514], ["Se", 0.5308, 0.2337, 0.9872], ["Se", 0.5327, 0.2342, 0.1167], ["W", 0.0322, 0.9014, 0.0509], ["Se", 0.6999, 0.5683, 0.986], ["Se", 0.7003, 0.5687, 0.1167], ["W", 0.0337, 0.4014, 0.0521], ["Se", 0.6992, 0.0682, 0.9859], ["Se", 0.6999, 0.0681, 0.1163], ["O", 0.3407, 0.9647, 0.707], ["Hf", 0.19, 0.975, 0.31], ["O", 0.5826, 0.4843, 0.8062], ["O", 0.9549, 0.9733, 0.4706], ["Sc", 0.7575, 0.5601, 0.7689], ["O", 0.9357, 0.3078, 0.4851], ["Hf", 0.2038, 0.5633, 0.796], ["Hf", 0.201, 0.1348, 0.8254], ["O", 0.8425, 0.7093, 0.5542], ["O", 0.8005, 0.1892, 0.7303], ["Hf", 0.3296, 0.6548, 0.4881], ["Hf", 0.1753, 0.7546, 0.5679], ["Sc", 0.639, 0.8948, 0.4534], ["Sc", 0.079, 0.3964, 0.4232], ["O", 0.2207, 0.3586, 0.6149], ["O", 0.6165, 0.0901, 0.5883], ["O", 0.2208, 0.4499, 0.4817], ["Hf", 0.2557, 0.0983, 0.7016], ["Sc", 0.9759, 0.8797, 0.6014], ["O", 0.9158, 0.0054, 0.5706], ["Sc", 0.4211, 0.8937, 0.3045], ["Sc", 0.1551, 0.7295, 0.695], ["O", 0.8192, 0.0824, 0.4222], ["O", 0.6303, 0.2915, 0.4086], ["O", 0.8334, 0.9967, 0.7635], ["Hf", 0.1609, 0.7664, 0.4147], ["O", 0.3663, 0.6188, 0.8403], ["O", 0.2185, 0.5871, 0.7165], ["O", 0.0746, 0.0592, 0.3496], ["O", 0.9494, 0.5769, 0.701], ["O", 0.6557, 0.5161, 0.6072], ["O", 0.0653, 0.1987, 0.8424], ["Sc", 0.4597, 0.1013, 0.3927], ["Hf", 0.9562, 0.1383, 0.5036], ["Hf", 0.7598, 0.219, 0.4394], ["O", 0.4749, 0.6983, 0.4291], ["O", 0.5703, 0.0823, 0.3291], ["Sc", 0.4132, 0.4776, 0.8271], ["O", 0.6834, 0.2633, 0.5065], ["O", 0.2651, 0.4205, 0.7737], ["O", 0.9804, 0.5681, 0.5681], ["Sc", 0.9298, 0.9092, 0.7186], ["O", 0.3695, 0.3178, 0.6963], ["O", 0.1393, 0.9217, 0.4398], ["O", 0.3022, 0.9318, 0.2653], ["Hf", 0.8772, 0.3958, 0.8369], ["O", 0.9255, 0.2296, 0.5795], ["Sc", 0.2182, 0.0602, 0.496], ["O", 0.0075, 0.4015, 0.7803], ["O", 0.0632, 0.7833, 0.3436], ["O", 0.0879, 0.0402, 0.6547], ["O", 0.0707, 0.771, 0.6302], ["O", 0.6782, 0.5263, 0.4604], ["O", 0.2075, 0.3951, 0.3611], ["O", 0.5994, 0.8836, 0.8808], ["O", 0.215, 0.7633, 0.7902], ["Hf", 0.0388, 0.788, 0.8036], ["Hf", 0.2291, 0.238, 0.3838], ["Hf", 0.3813, 0.9602, 0.7832], ["Hf", 0.5226, 0.0385, 0.5178], ["O", 0.8947, 0.381, 0.3957], ["Sc", 0.7792, 0.3422, 0.704], ["O", 0.6836, 0.4685, 0.7002], ["O", 0.5722, 0.0337, 0.4382], ["O", 0.5812, 0.2043, 0.6811], ["O", 0.4795, 0.3897, 0.5391], ["O", 0.3501, 0.1297, 0.7777], ["O", 0.2117, 0.6096, 0.4094], ["Hf", 0.6569, 0.6645, 0.4038], ["O", 0.4138, 0.1089, 0.4771], ["Hf", 0.3601, 0.5915, 0.364], ["Hf", 0.2675, 0.4358, 0.6916], ["Hf", 0.4487, 0.0134, 0.6368], ["O", 0.6978, 0.3483, 0.8811], ["O", 0.2569, 0.6327, 0.5639], ["O", 0.732, 0.566, 0.3505], ["Hf", 0.8618, 0.5926, 0.6318], ["Hf", 0.4377, 0.7154, 0.6073], ["Sc", 0.5312, 0.3229, 0.476], ["O", 0.4408, 0.5931, 0.5406], ["O", 0.2327, 0.7662, 0.4874], ["O", 0.0899, 0.8818, 0.5366], ["O", 0.8656, 0.7673, 0.7766], ["O", 0.563, 0.9044, 0.6506], ["Sc", 0.655, 0.0351, 0.8353], ["Hf", 0.9275, 0.7834, 0.4814], ["O", 0.5407, 0.9424, 0.7689], ["O", 0.1342, 0.9489, 0.8495], ["Sc", 0.8642, 0.3622, 0.5578], ["O", 0.0699, 0.2045, 0.4297], ["O", 0.3677, 0.1436, 0.6339], ["O", 0.6416, 0.7784, 0.5866], ["O", 0.1097, 0.0121, 0.2487], ["O", 0.368, 0.2906, 0.8564], ["O", 0.0634, 0.2762, 0.6949], ["O", 0.3546, 0.9632, 0.5648], ["Hf", 0.7268, 0.9804, 0.5926], ["O", 0.8401, 0.0299, 0.6593], ["O", 0.3323, 0.1473, 0.349], ["O", 0.9682, 0.6435, 0.445], ["O", 0.104, 0.884, 0.734], ["O", 0.3061, 0.7914, 0.6357], ["O", 0.5081, 0.0887, 0.839], ["Sc", 0.297, 0.3808, 0.5389], ["Hf", 0.5339, 0.3438, 0.6521], ["O", 0.8379, 0.2014, 0.8401], ["O", 0.7914, 0.3843, 0.6258], ["Sc", 0.6958, 0.9963, 0.7144], ["O", 0.3953, 0.7117, 0.3068], ["O", 0.7287, 0.3609, 0.7831], ["Hf", 0.9099, 0.98, 0.3945], ["O", 0.7056, 0.7542, 0.4798], ["O", 0.857, 0.7698, 0.662], ["O", 0.0809, 0.5048, 0.8673], ["Hf", 0.6301, 0.6111, 0.5443], ["O", 0.3313, 0.2625, 0.4493], ["O", 0.9197, 0.5935, 0.822], ["O", 0.3268, 0.9026, 0.3708], ["O", 0.4894, 0.5249, 0.3657], ["O", 0.1121, 0.1171, 0.7556], ["O", 0.8722, 0.7842, 0.4019], ["O", 0.7419, 0.0387, 0.5139], ["O", 0.1437, 0.1819, 0.5366], ["O", 0.4922, 0.8456, 0.5169], ["Sc", 0.8035, 0.4941, 0.4065], ["Hf", 0.0403, 0.1825, 0.6239], ["Sc", 0.5414, 0.2857, 0.8251], ["O", 0.7025, 0.8525, 0.3799], ["Hf", 0.9694, 0.2035, 0.7677], ["O", 0.4273, 0.5899, 0.659], ["H", 0.9781, 0.7728, 0.3576], ["H", 0.1395, 0.9979, 0.2153], ["H", 0.6518, 0.5009, 0.3321], ["H", 0.6215, 0.163, 0.3087], ["H", 0.0134, 0.2042, 0.8711], ["H", 0.6708, 0.3026, 0.9143], ["H", 0.5262, 0.7945, 0.8712], ["H", 0.1222, 0.5484, 0.8999]]}, "definitions": "The barrier for holes is the channel's valence edge less the insulator's, and that for electrons is the insulator's conduction edge less the channel's. By our own rule, the glass's valence edge passes over one filled level for every 20 anions, which in oxides usually puts it 0.2 to 0.7 eV under the highest, and with nitrogen can put it further. Its conduction edge passes over up to as many empty levels that are spread over fewer than ten atoms.", "run_times": ["r²SCAN and HSE06 on the channel in our DFT code, 2 runs (3 to 12 atoms): 24 to 45 s each on 16 vCPUs (AMD EPYC, Intel Xeon).", "melt, quench and vibrations of the glass with PET-MAD, 6 runs (98 atoms): 1,134 to 1,281 s each on 4 vCPUs (Intel Xeon).", "r²SCAN relaxation of the glass in our DFT code, 6 runs (98 atoms): 154 to 332 s each on 16 vCPUs (AMD EPYC, Intel Xeon).", "levels of the glass in our DFT code, once with HSE06 and twice with dielectric-dependent PBE0, 6 runs (98 atoms): 350 to 711 s each on 16 vCPUs (AMD EPYC, Intel Xeon).", "melt and quench of the film with PET-MAD, 16 runs (138 atoms): 1,735 to 2,803 s each on 4 vCPUs (AMD EPYC).", "relaxation of the sheet on the film with PET-MAD and D3, 16 runs (174 atoms): 469 to 743 s each on 4 vCPUs (AMD EPYC).", "r²SCAN+rVV10 relaxation of the stack in our DFT code, 16 runs (174 atoms): 105 to 289 s each on 16 vCPUs (AMD EPYC, Intel Xeon)."]}